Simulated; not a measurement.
{"formula": "Sc2ZrCo3", "space_group": "P-3m1", "property": "magnetic ground state among collinear orders", "method": {"name": "r²SCAN", "program": "dft", "known_error": "On metals of V to Ni other than oxides and halides in our tests, it told rightly whether a magnet has a net moment or is an antiferromagnet in 82 of 96, made strong magnets' net moments 14% too large on average, and gave moments to 13 of 22 that have no magnetic order. Its competing phases and elements may have used any of our builds. Put on one zero, their energies agreed within 0.13 meV per atom in nine of ten, but about one magnetic run in fifty ended in another state."}, "notes": ["The moments are spins alone, and a site's is that within a sphere whose radius is about 0.4 of its atom's shortest bond.", "A label such as Sc1 counts that element's sites, in the structure's order.", "The polarisation is averaged over about 0.1 eV.", "Moments that are too large can reverse the polarisation's sign, as they do in iron.", "In our tests r²SCAN made most magnetic metals' net moments too large, a few by over half. A weak moment can be several times too large, and even a large one may not be real."], "caution": "Some of these results are doubtful; see the notes after them.", "structure": {"cell": {"a": 4.471, "c": 10.955}, "sites": [["Sc", "1a", 0, 0, 0], ["Sc", "1b", 0, 0, 0.5], ["Sc", "2d", "1/3", "2/3", 0.1624], ["Zr", "2d", "1/3", "2/3", 0.6683], ["Co", "2c", 0, 0, 0.252], ["Co", "2d", "1/3", "2/3", 0.4161], ["Co", "2d", "1/3", "2/3", 0.9141]], "relaxed_in": "r²SCAN", "starting_structure": "a calculated one from the Alexandria database"}, "values": {"magnetic_order": "ferromagnetic", "kind_of_order_is_decided_in_this_method": true, "net_moment_μB_per_formula_unit": 1.39, "magnetisation_T": 0.17, "site_moments_μB": {"Sc1": -0.35, "Sc2": -0.3, "Sc3": -0.33, "Zr": -0.33, "Co1": 1.23, "Co2": 1.24, "Co3": 1.21}, "spin_polarisation_at_fermi_level_percent": 47, "list_of_orders": [{"order": "parallel spins", "energy_meV_per_magnetic_atom": 0}, {"order": "spins opposed in none of the Co1–Co2 pairs at 3.15 Å, all of the Co2–Co2 pairs at 3.17 Å and none of the Co3–Co3 pairs at 3.19 Å", "energy_meV_per_magnetic_atom": 43}, {"order": "spins opposed in 1/6 of the Co1–Co2 pairs at 3.15 Å, 1/6 of the Co2–Co2 pairs at 3.17 Å and 1/6 of the Co3–Co3 pairs at 3.19 Å", "energy_meV_per_magnetic_atom": 49}, {"order": "spins opposed in all of the Co1–Co2 pairs at 3.15 Å, none of the Co2–Co2 pairs at 3.17 Å and none of the Co3–Co3 pairs at 3.19 Å", "energy_meV_per_magnetic_atom": 101}]}, "ground_state": {"method": "r²SCAN", "program": "dft", "energy_above_hull_meV_per_atom": 0}, "notes_on_the_results": {"notes": ["By their coarse meshes of k-points, the list's energies can be several meV off.", "The opposed moments on Sc and Zr are too small to count in the order's name, and over 0.5 μB they would make it ferrimagnetic.", "This is the lowest state found from 35 collinear starts. The list's distances and energies, per Co, are from rougher runs with fewer k-points, on the structure relaxed from parallel spins. With the two compared states relaxed and with the full k-points, the best other state of short period (spins opposed in 1/3 of the Co1–Co2 pairs at 3.15 Å, 1/3 of Co2–Co2 at 3.17 Å and 1/3 of Co3–Co3 at 3.19 Å) lies 49 meV per Co higher. An order that turns over less often, as with two layers up and two down, or unevenly, as with one spin in four, lies closer to parallel spins, at +43 meV per Co in the rougher runs, but isn't counted as the best other state. The list leaves out further states, from +55 up."]}}